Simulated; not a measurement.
{"formula": "CaCO3", "space_group": "P321", "property": "electronic permittivity and Born charges", "method": {"name": "HSE06 perturbation theory, with the ions held, on the structure from r²SCAN", "program": "dft", "known_error": "In our tests of HSE06 on 19 crystals without moments, the electronic permittivity was typically 2% from the measured one, and at worst 35% too low."}, "notes": ["The indices and the reflectance, at normal incidence, hold well below the gap and above the vibrations, and the polarisability is by Clausius and Mossotti's relation. A single permittivity is a mean over directions, and the single index and the reflectance follow from the mean electronic permittivity. The principal indices are listed lowest first, and the birefringence is their spread.", "Tensors have x along a and y in the plane of a and b, and a Born tensor is that of the atom at its site's listed position, with a row for each direction of the field. An element's sites are numbered in the structure's order.", "The structure's stability wasn't tested in HSE06.", "The remaining notes are on the crystal's structure and ground state.", "The gap in r²SCAN is typically 20 to 30% too narrow, by our tests."], "values": {"electronic_permittivity": 2.53, "refractive_index": 1.59, "principal_refractive_indices": [1.482, 1.641, 1.641], "birefringence": 0.159, "reflectance_below_the_gap": 0.052, "electronic_polarisability_Å3_per_formula_unit": 4.97, "electronic_permittivity_tensor": [[2.69, 0, 0], [0, 2.69, 0], [0, 0, 2.2]], "born_charges_e": [{"site": "Ca1", "mean": 2.44}, {"site": "Ca2", "mean": 2.44, "tensor": [[2.47, 0.2, 0], [-0.2, 2.47, 0], [0, 0, 2.36]]}, {"site": "C1", "mean": 2.28, "tensor": [[3.24, 0, 0], [0, 3.24, 0], [0, 0, 0.37]]}, {"site": "C2", "mean": 2.27, "tensor": [[3.23, 0.07, 0], [-0.07, 3.23, 0], [0, 0, 0.34]]}, {"site": "O1", "mean": -1.58, "tensor": [[-2.58, 0, 0], [0, -1.24, -0.21], [0, -0.19, -0.92]]}, {"site": "O2", "mean": -1.57, "tensor": [[-1.55, -0.6, -0.15], [-0.56, -2.24, 0.09], [-0.16, 0.1, -0.91]]}]}, "measured": ["Measured on CaCO3 (R-3c): electronic permittivity 2.63 (in the basal plane, infrared reflectance).", "Measured on CaCO3 (calcite, R-3c): electronic permittivity 2.182 (along c, extrapolated from visible refractive index, refractive index dispersion).", "Measured on CaCO3 (calcite): refractive index 1.658 (at 589 nm, one index of a birefringent crystal).", "Measured on CaCO3 (calcite, R-3c): size of the birefringence 0.17 (at 589 nm).", "Measured on CaCO3 (calcite, R-3c): size of the birefringence 0.172 (optically negative)."], "structure": {"cell": {"a": 4.978, "c": 8.618}, "sites": [["Ca", "1a", 0, 0, 0], ["Ca", "2d", "1/3", "2/3", 0.3347], ["C", "1b", 0, 0, 0.5], ["C", "2d", "1/3", "2/3", 0.8296], ["O", "3f", 0.7417, 0, 0.5], ["O", "6g", 0.077, 0.4063, 0.8297]], "relaxed_in": "r²SCAN", "starting_structure": "a calculated one from the Materials Project"}, "ground_state": {"method": "r²SCAN", "program": "dft", "energy_above_hull_meV_per_atom": 8, "magnetic_order": "none"}, "notes_on_the_results": {"notes": ["The remaining notes are on the crystal's structure and ground state.", "The crystal's relaxation began in space group C2 with 15 atoms in the primitive cell, and ended within 0.03 Å of the higher symmetry of space group P321.", "The crystal lies 8 meV per atom above another structure of this formula, a measured one (COD 9000965) in space group R-3c."]}, "run_times": {"this_property": ["HSE06 single point (15 atoms, 18 k-points): 12 s on 16 vCPUs (AMD EPYC).", "HSE06 DFPT permittivity and Born charges with their ground state (15 atoms, 18 k-points): 3.1 min on 16 vCPUs (AMD EPYC).", "Together these used 53 vCPU-minutes."]}}